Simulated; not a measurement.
{"material": "amorphous SiO₂/largely crystalline HfO₂ with an oxide layer of 50% Ag and 50% V", "family": "dipole layers between amorphous silica and largely crystalline hafnia", "design": {"dopant": "Ag", "codopant": "V", "share": 50}, "added_cations_1e14_per_cm2": {"Ag": 3.63, "V": 3.63}, "method": "Learned potentials made this structure. NEP89 quenched the two films, and PET-MAD relaxed them, and then, with every mass set to 25 u, melted the middle of the stack at 5000 K, held it at 3200 K for 4.5 ps, cooled it to 1400 K in 9 ps and then to 100 K, and relaxed it. r²SCAN at 500 eV (PAW, Γ point, dipole correction) then relaxed it for up to 12 steps, towards 0.12 eV/Å. Atoms tagged 0 stayed where the potentials put them, and those tagged 2 moved as one body. The undoped stacks' and crystalline oxides' values were calculated beforehand in the DFT code, with the same PAW files. A threshold shift is the vacuum step of a blank, which is the same stack with a layer of HfO₂, less this stack's.", "check_against_measurements": "This method missed its check: for six elements, differences between mean shifts were 0.32 V off, where 0.25 was allowed and predicting no change gives 0.44. That supports a large change's direction, and not its size. The other quantities are unchecked. No measured shift was compared for Ag. No measured shift was compared for V.", "limits": "There is no silicon channel, gate metal or fixed charge, and the layer was put at the interface by hand. The potentials have no explicit long-range electrostatics. PET-MAD's energies favour large dipoles more than r²SCAN's do, so it probably exaggerates differences between layers. The slab's free faces can set its gap. The melt's height is fixed by an assumed volume for each oxide, which the added thickness mostly repeats.", "note": "This is one small glass. Its step scatters from glass to glass by 0.6 to 1.2 V, depending on the layer, so only the mean of many is a prediction. A state's shares are as the DFT code divides it among the atoms, and another division would give other shares.", "zero_of_the_shifts": "The blank only adds HfO₂ to HfO₂, which should shift nothing, yet its vacuum step lies 0.26 ± 0.05 V from that of the stack with no layer, for an unknown cause. So the zero of these shifts is unsure by about that much, and those from the blank were mostly more negative than the measured ones.", "threshold_shift_of_all_cells_V": {"mean": -0.588, "standard_error": 0.077, "cells": 123, "mean_from_the_stack_with_no_layer": -0.32}, "r2SCAN": {"vacuum_step_hafnia_less_silica_eV": 0.459, "slab_gap_eV": 1.137, "highest_filled_state_shares": {"O": 0.45, "Si": 0.0, "Hf": 0.02, "V": 0.01, "Ag": 0.51}, "lowest_empty_state_shares": {"O": 0.28, "Si": 0.02, "Hf": 0.0, "V": 0.69, "Ag": 0.0}, "threshold_shift_V": -1.256, "largest_force_left_eV_per_angstrom": 0.111, "dopants": {"Ag": {"effective_coordination_number": 2.78, "oxygen_bond_angstrom": 2.264, "share_of_its_oxygens_on_Si": 0.36, "share_of_its_oxygens_on_Hf": 0.73}, "V": {"effective_coordination_number": 3.86, "oxygen_bond_angstrom": 1.704, "share_of_its_oxygens_on_Si": 0.33, "share_of_its_oxygens_on_Hf": 0.53}}, "Si_O_Si_bridges": 42, "oxygens_on_one_Si": 11, "O_O_bonds": 0}, "structure_from_the_learned_potentials": {"cell_angstrom": [10.5, 10.5, 29.0], "elements": "O Si O O Si O O O Si O O O Si Si O O Si O O Si Si Si O O O O O O O Si Si O O Si O Si Si O Si O O O O O O O Si O O Si O Si O Si O Si O O O Si O O O Si O O Si Si O O O O O O Hf O O Hf O Hf O Hf O O Hf O O O O O O Hf O O Hf Hf O O Hf O Hf O O O O O O Hf Hf Hf O Hf O Hf Hf O Hf O O O O Hf O O O Hf Hf O O Hf O O O Hf O O Hf O O O Hf O O O O O O V O Ag Ag O O Ag O O V V O Ag O O O V", "tags": "11101001111001111000000001101101110011010000100011111010011010010000101122212222121121212211212111112211211111222112112211221221122212111222122111111111111111111111", "positions_angstrom": [[8.2, 8.79, 12.572], [9.335, 9.719, 11.914], [5.921, 6.115, 9.052], [5.727, 4.44, 7.221], [4.69, 8.8, 11.188], [9.86, 3.636, 5.821], [4.069, 10.345, 7.559], [7.637, 7.63, 10.354], [2.077, 1.641, 10.733], [7.015, 3.938, 9.668], [7.452, 6.349, 12.9], [3.89, 1.062, 5.217], [5.192, 7.603, 6.005], [8.182, 1.046, 13.904], [2.396, 3.201, 10.981], [3.178, 5.829, 9.09], [1.614, 6.124, 9.159], [2.062, 2.992, 5.57], [9.553, 6.292, 5.979], [6.739, 4.906, 8.378], [4.602, 10.347, 6.014], [10.162, 10.208, 6.447], [0.714, 2.523, 7.757], [4.682, 3.587, 5.133], [3.867, 2.398, 7.476], [4.009, 6.682, 16.156], [2.207, 0.786, 12.137], [0.279, 1.008, 5.649], [8.99, 2.386, 9.093], [8.44, 8.605, 9.306], [3.622, 2.554, 5.856], [0.835, 6.205, 10.468], [6.618, 1.054, 13.584], [7.253, 7.63, 11.961], [6.201, 0.14, 6.182], [4.479, 6.776, 8.849], [8.3, 6.045, 14.281], [0.595, 1.392, 10.177], [4.22, 1.172, 8.501], [3.098, 1.01, 9.656], [7.399, 4.626, 5.245], [4.439, 8.884, 5.307], [8.222, 4.952, 7.692], [5.248, 6.187, 5.21], [5.628, 1.394, 9.193], [1.017, 6.368, 7.686], [5.783, 4.693, 5.628], [9.318, 7.638, 8.314], [8.766, 7.377, 15.069], [9.547, 3.612, 13.058], [4.475, 8.097, 9.767], [5.815, 1.284, 10.818], [9.21, 0.634, 12.65], [8.778, 4.847, 6.145], [5.279, 10.299, 11.181], [7.301, 9.563, 6.684], [8.658, 9.953, 5.906], [8.68, 2.648, 14.108], [3.153, 8.73, 11.733], [10.303, 7.266, 7.07], [7.37, 1.622, 10.977], [10.142, 0.188, 8.001], [4.367, 7.405, 7.375], [8.096, 2.922, 10.333], [7.586, 9.566, 8.287], [0.325, 8.695, 6.416], [10.347, 1.604, 8.768], [0.586, 2.57, 6.142], [8.957, 3.579, 11.537], [6.732, 8.081, 6.282], [9.209, 9.645, 10.295], [5.678, 7.958, 12.12], [8.792, 9.404, 21.853], [5.293, 6.681, 22.052], [1.794, 8.155, 23.438], [8.927, 2.649, 18.262], [3.535, 1.759, 23.862], [0.04, 0.318, 22.332], [5.286, 4.151, 21.855], [0.04, 5.567, 22.339], [3.542, 5.442, 20.292], [5.295, 8.154, 23.442], [6.754, 2.952, 19.584], [1.784, 5.45, 15.052], [7.041, 0.317, 22.339], [3.568, 0.185, 20.257], [7.039, 1.756, 23.867], [8.539, 0.05, 15.131], [0.043, 9.45, 23.805], [1.791, 6.68, 22.05], [3.995, 9.412, 16.042], [7.109, 6.589, 18.491], [1.789, 1.431, 22.046], [9.536, 5.153, 13.619], [8.787, 2.903, 23.443], [1.718, 0.926, 19.648], [7.226, 5.446, 20.206], [0.01, 3.544, 16.003], [8.762, 4.051, 19.695], [6.989, 2.421, 16.504], [1.787, 2.902, 23.439], [7.046, 9.45, 23.815], [0.313, 9.02, 16.324], [5.53, 0.3, 18.108], [3.542, 7.011, 23.862], [7.128, 0.203, 20.19], [8.513, 5.149, 17.944], [5.091, 4.176, 19.678], [1.885, 4.349, 19.699], [8.867, 8.976, 16.322], [0.039, 1.756, 23.863], [3.541, 5.567, 22.337], [8.792, 6.681, 22.051], [7.152, 1.459, 18.255], [1.581, 3.147, 14.903], [8.79, 1.434, 22.05], [8.591, 3.669, 16.443], [8.934, 7.875, 18.22], [3.545, 9.453, 23.813], [0.044, 7.008, 23.866], [0.842, 2.665, 19.572], [8.68, 9.377, 19.654], [5.298, 9.401, 21.857], [5.291, 1.43, 22.053], [4.322, 8.229, 18.483], [8.794, 8.154, 23.44], [7.04, 5.566, 22.34], [10.467, 5.172, 20.155], [1.925, 5.453, 17.877], [3.54, 0.317, 22.336], [7.03, 4.199, 23.816], [1.797, 9.402, 21.852], [10.476, 10.465, 20.143], [5.287, 2.905, 23.441], [2.034, 0.285, 17.886], [3.485, 3.062, 19.329], [1.953, 10.081, 16.109], [8.781, 4.153, 21.858], [7.044, 7.007, 23.867], [1.787, 4.152, 21.856], [5.273, 9.683, 19.677], [0.032, 4.199, 23.812], [3.536, 4.202, 23.813], [5.517, 5.441, 18.194], [3.425, 3.293, 13.715], [0.34, 9.104, 12.179], [2.203, 9.234, 14.125], [4.754, 8.084, 16.868], [4.082, 5.181, 11.873], [5.306, 2.881, 15.132], [1.363, 5.726, 12.624], [0.604, 3.215, 13.141], [7.581, 5.041, 15.306], [5.355, 0.007, 14.839], [8.432, 10.358, 17.912], [3.28, 3.774, 16.271], [2.809, 5.374, 16.381], [3.768, 3.62, 12.079], [6.857, 8.229, 19.68], [0.116, 6.602, 17.502], [4.979, 2.454, 11.541], [1.683, 1.233, 15.181], [6.468, 7.962, 16.816], [1.942, 9.616, 12.575]]}, "structure_after_r2SCAN": {"cell_angstrom": [10.5, 10.5, 29.0], "elements": "O Si O O Si O O O Si O O O Si Si O O Si O O Si Si Si O O O O O O O Si Si O O Si O Si Si O Si O O O O O O O Si O O Si O Si O Si O Si O O O Si O O O Si O O Si Si O O O O O O Hf O O Hf O Hf O Hf O O Hf O O O O O O Hf O O Hf Hf O O Hf O Hf O O O O O O Hf Hf Hf O Hf O Hf Hf O Hf O O O O Hf O O O Hf Hf O O Hf O O O Hf O O Hf O O O Hf O O O O O O V O Ag Ag O O Ag O O V V O Ag O O O V", "tags": "11101001111001111000000001101101110011010000100011111010011010010000101122212222121121212211212111112211211111222112112211221221122212111222122111111111111111111111", "positions_angstrom": [[8.159, 8.888, 12.537], [9.351, 9.756, 11.899], [5.932, 6.128, 9.03], [5.727, 4.44, 7.221], [4.691, 8.806, 11.177], [9.86, 3.636, 5.821], [4.069, 10.345, 7.559], [7.638, 7.649, 10.353], [2.089, 1.669, 10.723], [7.012, 3.935, 9.659], [7.507, 6.419, 12.913], [3.89, 1.062, 5.217], [5.192, 7.603, 6.005], [8.26, 1.126, 13.866], [2.444, 3.231, 10.902], [3.183, 5.818, 9.042], [1.624, 6.106, 9.156], [2.062, 2.992, 5.57], [9.553, 6.292, 5.979], [6.739, 4.906, 8.378], [4.602, 10.347, 6.014], [10.162, 10.208, 6.447], [0.714, 2.523, 7.757], [4.682, 3.587, 5.133], [3.867, 2.398, 7.476], [4.122, 6.722, 16.097], [2.215, 0.819, 12.127], [0.279, 1.008, 5.649], [8.992, 2.397, 9.061], [8.448, 8.612, 9.309], [3.622, 2.554, 5.856], [0.882, 6.199, 10.485], [6.696, 1.117, 13.54], [7.256, 7.675, 11.964], [6.201, 0.14, 6.182], [4.479, 6.776, 8.849], [8.419, 6.137, 14.262], [0.603, 1.414, 10.171], [4.22, 1.172, 8.501], [3.093, 1.005, 9.643], [7.399, 4.626, 5.245], [4.439, 8.884, 5.307], [8.222, 4.952, 7.692], [5.248, 6.187, 5.21], [5.636, 1.385, 9.175], [1.017, 6.368, 7.686], [5.783, 4.693, 5.628], [9.318, 7.638, 8.314], [8.908, 7.489, 14.993], [9.615, 3.682, 13.001], [4.475, 8.099, 9.756], [5.843, 1.28, 10.804], [9.269, 0.692, 12.596], [8.778, 4.847, 6.145], [5.303, 10.295, 11.157], [7.301, 9.563, 6.684], [8.658, 9.953, 5.906], [8.745, 2.727, 14.042], [3.147, 8.763, 11.699], [10.303, 7.266, 7.07], [7.401, 1.617, 10.934], [10.142, 0.188, 8.001], [4.367, 7.405, 7.375], [8.115, 2.934, 10.317], [7.586, 9.566, 8.287], [0.325, 8.695, 6.416], [10.347, 1.604, 8.768], [0.586, 2.57, 6.142], [8.988, 3.619, 11.488], [6.732, 8.081, 6.282], [9.246, 9.646, 10.277], [5.669, 7.959, 12.112], [8.953, 9.48, 21.803], [5.454, 6.757, 22.002], [1.954, 8.231, 23.388], [9.08, 2.712, 18.215], [3.696, 1.835, 23.811], [0.2, 0.394, 22.281], [5.447, 4.227, 21.805], [0.2, 5.643, 22.288], [3.7, 5.526, 20.233], [5.456, 8.23, 23.392], [6.908, 3.034, 19.526], [1.881, 5.519, 14.967], [7.202, 0.393, 22.289], [3.733, 0.259, 20.196], [7.2, 1.832, 23.817], [8.657, 0.139, 15.082], [0.204, 9.526, 23.755], [1.952, 6.756, 22.0], [4.128, 9.446, 15.991], [7.272, 6.645, 18.438], [1.95, 1.507, 21.996], [9.615, 5.232, 13.534], [8.948, 2.979, 23.392], [1.866, 1.0, 19.629], [7.387, 5.528, 20.155], [0.122, 3.552, 15.919], [8.921, 4.11, 19.652], [7.127, 2.485, 16.458], [1.948, 2.978, 23.389], [7.207, 9.526, 23.765], [0.486, 9.194, 16.246], [5.682, 0.349, 18.044], [3.703, 7.087, 23.811], [7.283, 0.286, 20.131], [8.681, 5.213, 17.908], [5.251, 4.268, 19.636], [2.057, 4.407, 19.668], [9.067, 9.072, 16.272], [0.2, 1.832, 23.813], [3.702, 5.643, 22.286], [8.953, 6.757, 22.001], [7.296, 1.519, 18.213], [1.676, 3.228, 14.81], [8.95, 1.51, 21.999], [8.722, 3.739, 16.421], [9.113, 7.973, 18.162], [3.706, 9.529, 23.763], [0.205, 7.084, 23.816], [0.986, 2.741, 19.558], [8.828, 9.468, 19.613], [5.459, 9.477, 21.806], [5.452, 1.506, 22.003], [4.444, 8.289, 18.442], [8.955, 8.23, 23.389], [7.201, 5.642, 22.29], [10.628, 5.263, 20.093], [2.062, 5.508, 17.809], [3.701, 0.393, 22.286], [7.191, 4.275, 23.766], [1.958, 9.478, 21.802], [10.625, 10.538, 20.082], [5.448, 2.981, 23.391], [2.172, 0.427, 17.838], [3.655, 3.152, 19.26], [2.152, 10.212, 16.082], [8.942, 4.229, 21.808], [7.205, 7.083, 23.817], [1.948, 4.228, 21.806], [5.421, 9.747, 19.628], [0.193, 4.275, 23.762], [3.697, 4.278, 23.763], [5.68, 5.523, 18.135], [3.488, 3.504, 13.585], [0.339, 9.107, 12.2], [2.258, 9.278, 14.093], [4.883, 8.116, 16.836], [4.21, 5.236, 11.639], [5.375, 2.983, 15.15], [1.455, 5.889, 12.68], [0.667, 3.269, 13.057], [7.728, 5.141, 15.308], [5.48, 0.113, 14.868], [8.585, 10.43, 17.853], [3.372, 3.822, 16.171], [2.913, 5.433, 16.301], [3.839, 3.705, 11.951], [7.017, 8.308, 19.6], [0.408, 6.827, 18.021], [5.006, 2.45, 11.515], [1.965, 1.331, 15.079], [6.584, 8.0, 16.769], [1.946, 9.648, 12.56]]}, "run_times": ["melt and quench of 2 cells with the learned potential PET-MAD, 64 runs (164 atoms): 2,254 to 5,257 s each on 4 vCPUs (AMD EPYC, Intel Xeon).", "r²SCAN relaxation, 126 runs (164 atoms): 85 to 1,202 s each on 16 vCPUs (AMD EPYC, Intel Xeon).", "HSE06 single point, 4 runs (164 atoms): 884 to 1,703 s each on 16 vCPUs (Intel Xeon)."]}